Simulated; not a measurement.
{"series": "on α-cristobalite SiO₂(101) with 4.9 single silanols per nm²: first YCp₃ binds at O–H and loses Cp as CpH; then H₂O replaces the grafted group's Cp with OH, releasing CpH (twice); and in this step a precursor of Si binds at the grafted group's O–H and loses NMe₂ as HNMe₂", "what_changes": "the rest of the precursor", "about": "These values are gathered from the members' own records, and the series may have further members that aren't given here. A pair of members is compared in the methods that have both. The methods disagree on it if two put it in opposite orders, each by more than any stated margin, and it's otherwise too close to tell if one is within that margin. Signs are counted likewise. A percentage is null where the mean size is within the margin. Agreement between methods doesn't show that they're right.", "quantities": [{"quantity": "the barrier from the lowest earlier minimum on the surface to the saddle, in eV", "methods_and_checks": ["Plane-wave PAW DFT on slabs in VASP 6.6.1, with no zero-point terms. A learned potential proposed the structures, r²SCAN+rVV10 converged them, and any other method is a single point on those. This sort of step missed our check against measurements. Against 4 measured apparent activation energies, of silanes with silica's OH and of water with Al–CH₃, with zero-point terms added, r²SCAN+rVV10 was off by 0.27 eV on average (31% of their mean size), and too low in 2. On the same structures the error was 0.26 eV (30%) in HSE06-D3(BJ), 0.28 eV (33%) in rev-vdW-DF2, 0.48 eV (56%) in RPBE. Of 5 differences over 0.3 eV between those cases, r²SCAN+rVV10 had the right sign in 3, and was off by 0.45 eV (55%) on average. One reference was measured in supercritical CO₂, and one is our slope through two measured rates. No barrier of a metal precursor, or on a nitride, was checked. As a rough test of energies, one molecule's ligand exchanges in r²SCAN+rVV10 released this share of a whole cycle's measured heat, which includes the film's condensation: 72% for Al₂O₃. These checks, and any counts of repeated searches, are from calculations in our DFT code, another code. On our DFT code's structures for 81 cases, VASP's barriers and energies differed from that code's by a mean 0.016 eV in r²SCAN+rVV10 (1.4% of their mean size), by 0.009 eV or less in HSE06-D3(BJ) and RPBE (under 1%), and by 0.031 eV in rev-vdW-DF2 (3%). In the 38 quickest of 64 cases that were repeated whole, r²SCAN+rVV10's values differed by a median 0.013 eV (1%). But three of those searches ended with another path or site, and had values up to fourfold, or 1.5 eV, apart. RPBE has no dispersion term, so can put a state that dispersion binds, as it does a large adsorbed molecule, far too high. The methods' agreement is therefore also counted without it. A value “on a cluster” is a hybrid's on the slab, corrected to the named method on a cluster that is cut from it, and so isn't independent of that hybrid's."], "members": [{"member": "SiH(NMe₂)₃", "note": "Its own record lists a doubt. A ligand on its prepared surface had gained or lost an atom.", "r²SCAN+rVV10": 1.13, "HSE06-D3(BJ)": 1.19, "rev-vdW-DF2": 1.15, "RPBE": 0.87, "ωB97M-V on a cluster": 1.22}, {"member": "SiMe₃(NMe₂)", "note": "Its own record lists a doubt. A ligand on its prepared surface had gained or lost an atom.", "r²SCAN+rVV10": 1.35, "HSE06-D3(BJ)": 1.41, "rev-vdW-DF2": 1.4, "RPBE": 1.44, "ωB97M-V on a cluster": 1.35}], "agreement": {"margin": 0.03, "all methods but RPBE and ωB97M-V on a cluster": {"on_each_member's_sign": {"agree": 2, "disagree": 0}, "on_each_pair's_order": {"agree": 1, "disagree": 0}}, "all methods": {"on_each_member's_sign": {"agree": 2, "disagree": 0}, "on_each_pair's_order": {"agree": 1, "disagree": 0}}, "HSE06-D3(BJ) against r²SCAN+rVV10": {"on_each_member's_sign": {"agree": 2, "disagree": 0}, "on_each_pair's_order": {"agree": 1, "disagree": 0}, "mean_difference": 0.06, "mean_absolute_difference_as_percent_of_the_mean_size": 4.8, "mean_absolute_difference_in_changes_between_members_as_percent_of_their_mean_size": 0.0}, "rev-vdW-DF2 against r²SCAN+rVV10": {"on_each_member's_sign": {"agree": 2, "disagree": 0}, "on_each_pair's_order": {"agree": 1, "disagree": 0}, "mean_difference": 0.035, "mean_absolute_difference_as_percent_of_the_mean_size": 2.8, "mean_absolute_difference_in_changes_between_members_as_percent_of_their_mean_size": 13.6}, "RPBE against r²SCAN+rVV10": {"on_each_member's_sign": {"agree": 2, "disagree": 0}, "on_each_pair's_order": {"agree": 1, "disagree": 0}, "mean_difference": -0.085, "mean_absolute_difference_as_percent_of_the_mean_size": 14.1, "mean_absolute_difference_in_changes_between_members_as_percent_of_their_mean_size": 159.1}, "ωB97M-V on a cluster against r²SCAN+rVV10": {"on_each_member's_sign": {"agree": 2, "disagree": 0}, "on_each_pair's_order": {"agree": 1, "disagree": 0}, "mean_difference": 0.045, "mean_absolute_difference_as_percent_of_the_mean_size": 3.6, "mean_absolute_difference_in_changes_between_members_as_percent_of_their_mean_size": 40.9}}}, {"quantity": "the largest rise on the whole way from the reactants to the products, any desorption included, in eV", "methods_and_checks": ["Plane-wave PAW DFT on slabs in VASP 6.6.1, with no zero-point terms. A learned potential proposed the structures, r²SCAN+rVV10 converged them, and any other method is a single point on those. This sort of step missed our check against measurements. Against 4 measured apparent activation energies, of silanes with silica's OH and of water with Al–CH₃, with zero-point terms added, r²SCAN+rVV10 was off by 0.27 eV on average (31% of their mean size), and too low in 2. On the same structures the error was 0.26 eV (30%) in HSE06-D3(BJ), 0.28 eV (33%) in rev-vdW-DF2, 0.48 eV (56%) in RPBE. Of 5 differences over 0.3 eV between those cases, r²SCAN+rVV10 had the right sign in 3, and was off by 0.45 eV (55%) on average. One reference was measured in supercritical CO₂, and one is our slope through two measured rates. No barrier of a metal precursor, or on a nitride, was checked. As a rough test of energies, one molecule's ligand exchanges in r²SCAN+rVV10 released this share of a whole cycle's measured heat, which includes the film's condensation: 72% for Al₂O₃. These checks, and any counts of repeated searches, are from calculations in our DFT code, another code. On our DFT code's structures for 81 cases, VASP's barriers and energies differed from that code's by a mean 0.016 eV in r²SCAN+rVV10 (1.4% of their mean size), by 0.009 eV or less in HSE06-D3(BJ) and RPBE (under 1%), and by 0.031 eV in rev-vdW-DF2 (3%). In the 38 quickest of 64 cases that were repeated whole, r²SCAN+rVV10's values differed by a median 0.013 eV (1%). But three of those searches ended with another path or site, and had values up to fourfold, or 1.5 eV, apart. RPBE has no dispersion term, so can put a state that dispersion binds, as it does a large adsorbed molecule, far too high. The methods' agreement is therefore also counted without it. A value “on a cluster” is a hybrid's on the slab, corrected to the named method on a cluster that is cut from it, and so isn't independent of that hybrid's."], "members": [{"member": "SiH(NMe₂)₃", "note": "Its own record lists a doubt. A ligand on its prepared surface had gained or lost an atom.", "r²SCAN+rVV10": 1.13, "HSE06-D3(BJ)": 1.19, "rev-vdW-DF2": 1.15, "RPBE": 1.19, "ωB97M-V on a cluster": 1.22}, {"member": "SiMe₃(NMe₂)", "note": "Its own record lists a doubt. A ligand on its prepared surface had gained or lost an atom.", "r²SCAN+rVV10": 1.35, "HSE06-D3(BJ)": 1.41, "rev-vdW-DF2": 1.4, "RPBE": 1.51, "ωB97M-V on a cluster": 1.35}], "agreement": {"margin": 0.03, "all methods but RPBE and ωB97M-V on a cluster": {"on_each_member's_sign": {"agree": 2, "disagree": 0}, "on_each_pair's_order": {"agree": 1, "disagree": 0}}, "all methods": {"on_each_member's_sign": {"agree": 2, "disagree": 0}, "on_each_pair's_order": {"agree": 1, "disagree": 0}}, "HSE06-D3(BJ) against r²SCAN+rVV10": {"on_each_member's_sign": {"agree": 2, "disagree": 0}, "on_each_pair's_order": {"agree": 1, "disagree": 0}, "mean_difference": 0.06, "mean_absolute_difference_as_percent_of_the_mean_size": 4.8, "mean_absolute_difference_in_changes_between_members_as_percent_of_their_mean_size": 0.0}, "rev-vdW-DF2 against r²SCAN+rVV10": {"on_each_member's_sign": {"agree": 2, "disagree": 0}, "on_each_pair's_order": {"agree": 1, "disagree": 0}, "mean_difference": 0.035, "mean_absolute_difference_as_percent_of_the_mean_size": 2.8, "mean_absolute_difference_in_changes_between_members_as_percent_of_their_mean_size": 13.6}, "RPBE against r²SCAN+rVV10": {"on_each_member's_sign": {"agree": 2, "disagree": 0}, "on_each_pair's_order": {"agree": 1, "disagree": 0}, "mean_difference": 0.11, "mean_absolute_difference_as_percent_of_the_mean_size": 8.9, "mean_absolute_difference_in_changes_between_members_as_percent_of_their_mean_size": 45.5}, "ωB97M-V on a cluster against r²SCAN+rVV10": {"on_each_member's_sign": {"agree": 2, "disagree": 0}, "on_each_pair's_order": {"agree": 1, "disagree": 0}, "mean_difference": 0.045, "mean_absolute_difference_as_percent_of_the_mean_size": 3.6, "mean_absolute_difference_in_changes_between_members_as_percent_of_their_mean_size": 40.9}}}, {"quantity": "the saddle's energy from the gas, in eV", "methods_and_checks": ["Plane-wave PAW DFT on slabs in VASP 6.6.1, with no zero-point terms. A learned potential proposed the structures, r²SCAN+rVV10 converged them, and any other method is a single point on those. This sort of step missed our check against measurements. Against 4 measured apparent activation energies, of silanes with silica's OH and of water with Al–CH₃, with zero-point terms added, r²SCAN+rVV10 was off by 0.27 eV on average (31% of their mean size), and too low in 2. On the same structures the error was 0.26 eV (30%) in HSE06-D3(BJ), 0.28 eV (33%) in rev-vdW-DF2, 0.48 eV (56%) in RPBE. Of 5 differences over 0.3 eV between those cases, r²SCAN+rVV10 had the right sign in 3, and was off by 0.45 eV (55%) on average. One reference was measured in supercritical CO₂, and one is our slope through two measured rates. No barrier of a metal precursor, or on a nitride, was checked. As a rough test of energies, one molecule's ligand exchanges in r²SCAN+rVV10 released this share of a whole cycle's measured heat, which includes the film's condensation: 72% for Al₂O₃. These checks, and any counts of repeated searches, are from calculations in our DFT code, another code. On our DFT code's structures for 81 cases, VASP's barriers and energies differed from that code's by a mean 0.016 eV in r²SCAN+rVV10 (1.4% of their mean size), by 0.009 eV or less in HSE06-D3(BJ) and RPBE (under 1%), and by 0.031 eV in rev-vdW-DF2 (3%). In the 38 quickest of 64 cases that were repeated whole, r²SCAN+rVV10's values differed by a median 0.013 eV (1%). But three of those searches ended with another path or site, and had values up to fourfold, or 1.5 eV, apart. RPBE has no dispersion term, so can put a state that dispersion binds, as it does a large adsorbed molecule, far too high. The methods' agreement is therefore also counted without it. A value “on a cluster” is a hybrid's on the slab, corrected to the named method on a cluster that is cut from it, and so isn't independent of that hybrid's."], "members": [{"member": "SiH(NMe₂)₃", "note": "Its own record lists a doubt. A ligand on its prepared surface had gained or lost an atom.", "r²SCAN+rVV10": -0.08, "HSE06-D3(BJ)": -0.02, "rev-vdW-DF2": 0.02, "RPBE": 1.19, "ωB97M-V on a cluster": 0.04}, {"member": "SiMe₃(NMe₂)", "note": "Its own record lists a doubt. A ligand on its prepared surface had gained or lost an atom.", "r²SCAN+rVV10": 0.48, "HSE06-D3(BJ)": 0.57, "rev-vdW-DF2": 0.58, "RPBE": 1.51, "ωB97M-V on a cluster": 0.58}], "agreement": {"margin": 0.03, "all methods but RPBE and ωB97M-V on a cluster": {"on_each_member's_sign": {"agree": 1, "disagree": 0, "too_close_to_tell": 1}, "on_each_pair's_order": {"agree": 1, "disagree": 0}}, "all methods": {"on_each_member's_sign": {"agree": 1, "disagree": 1}, "on_each_pair's_order": {"agree": 1, "disagree": 0}}, "HSE06-D3(BJ) against r²SCAN+rVV10": {"on_each_member's_sign": {"agree": 1, "disagree": 0, "too_close_to_tell": 1}, "on_each_pair's_order": {"agree": 1, "disagree": 0}, "mean_difference": 0.075, "mean_absolute_difference_as_percent_of_the_mean_size": 26.8, "mean_absolute_difference_in_changes_between_members_as_percent_of_their_mean_size": 5.4}, "rev-vdW-DF2 against r²SCAN+rVV10": {"on_each_member's_sign": {"agree": 1, "disagree": 0, "too_close_to_tell": 1}, "on_each_pair's_order": {"agree": 1, "disagree": 0}, "mean_difference": 0.1, "mean_absolute_difference_as_percent_of_the_mean_size": 35.7, "mean_absolute_difference_in_changes_between_members_as_percent_of_their_mean_size": 0.0}, "RPBE against r²SCAN+rVV10": {"on_each_member's_sign": {"agree": 1, "disagree": 1}, "on_each_pair's_order": {"agree": 1, "disagree": 0}, "mean_difference": 1.15, "mean_absolute_difference_as_percent_of_the_mean_size": 410.7, "mean_absolute_difference_in_changes_between_members_as_percent_of_their_mean_size": 42.9}, "ωB97M-V on a cluster against r²SCAN+rVV10": {"on_each_member's_sign": {"agree": 1, "disagree": 1}, "on_each_pair's_order": {"agree": 1, "disagree": 0}, "mean_difference": 0.11, "mean_absolute_difference_as_percent_of_the_mean_size": 39.3, "mean_absolute_difference_in_changes_between_members_as_percent_of_their_mean_size": 3.6}}}, {"quantity": "the adsorption energy, in eV", "methods_and_checks": ["Plane-wave PAW DFT on slabs in VASP 6.6.1, with no zero-point terms. A learned potential proposed the structures, r²SCAN+rVV10 converged them, and any other method is a single point on those. This sort of step missed our check against measurements. Against 4 measured apparent activation energies, of silanes with silica's OH and of water with Al–CH₃, with zero-point terms added, r²SCAN+rVV10 was off by 0.27 eV on average (31% of their mean size), and too low in 2. On the same structures the error was 0.26 eV (30%) in HSE06-D3(BJ), 0.28 eV (33%) in rev-vdW-DF2, 0.48 eV (56%) in RPBE. Of 5 differences over 0.3 eV between those cases, r²SCAN+rVV10 had the right sign in 3, and was off by 0.45 eV (55%) on average. One reference was measured in supercritical CO₂, and one is our slope through two measured rates. No barrier of a metal precursor, or on a nitride, was checked. As a rough test of energies, one molecule's ligand exchanges in r²SCAN+rVV10 released this share of a whole cycle's measured heat, which includes the film's condensation: 72% for Al₂O₃. These checks, and any counts of repeated searches, are from calculations in our DFT code, another code. On our DFT code's structures for 81 cases, VASP's barriers and energies differed from that code's by a mean 0.016 eV in r²SCAN+rVV10 (1.4% of their mean size), by 0.009 eV or less in HSE06-D3(BJ) and RPBE (under 1%), and by 0.031 eV in rev-vdW-DF2 (3%). In the 38 quickest of 64 cases that were repeated whole, r²SCAN+rVV10's values differed by a median 0.013 eV (1%). But three of those searches ended with another path or site, and had values up to fourfold, or 1.5 eV, apart. RPBE has no dispersion term, so can put a state that dispersion binds, as it does a large adsorbed molecule, far too high. The methods' agreement is therefore also counted without it. A value “on a cluster” is a hybrid's on the slab, corrected to the named method on a cluster that is cut from it, and so isn't independent of that hybrid's."], "members": [{"member": "SiH(NMe₂)₃", "note": "Its own record lists a doubt. A ligand on its prepared surface had gained or lost an atom.", "r²SCAN+rVV10": -1.2, "HSE06-D3(BJ)": -1.21, "rev-vdW-DF2": -1.13, "RPBE": 0.31, "ωB97M-V on a cluster": -1.18}, {"member": "SiMe₃(NMe₂)", "note": "Its own record lists a doubt. A ligand on its prepared surface had gained or lost an atom.", "r²SCAN+rVV10": -0.87, "HSE06-D3(BJ)": -0.84, "rev-vdW-DF2": -0.81, "RPBE": 0.07, "ωB97M-V on a cluster": -0.78}], "agreement": {"margin": 0.03, "all methods but RPBE and ωB97M-V on a cluster": {"on_each_member's_sign": {"agree": 2, "disagree": 0}, "on_each_pair's_order": {"agree": 1, "disagree": 0}}, "all methods": {"on_each_member's_sign": {"agree": 0, "disagree": 2}, "on_each_pair's_order": {"agree": 0, "disagree": 1}}, "HSE06-D3(BJ) against r²SCAN+rVV10": {"on_each_member's_sign": {"agree": 2, "disagree": 0}, "on_each_pair's_order": {"agree": 1, "disagree": 0}, "mean_difference": 0.01, "mean_absolute_difference_as_percent_of_the_mean_size": 1.9, "mean_absolute_difference_in_changes_between_members_as_percent_of_their_mean_size": 12.1}, "rev-vdW-DF2 against r²SCAN+rVV10": {"on_each_member's_sign": {"agree": 2, "disagree": 0}, "on_each_pair's_order": {"agree": 1, "disagree": 0}, "mean_difference": 0.065, "mean_absolute_difference_as_percent_of_the_mean_size": 6.3, "mean_absolute_difference_in_changes_between_members_as_percent_of_their_mean_size": 3.0}, "RPBE against r²SCAN+rVV10": {"on_each_member's_sign": {"agree": 0, "disagree": 2}, "on_each_pair's_order": {"agree": 0, "disagree": 1}, "mean_difference": 1.23, "mean_absolute_difference_as_percent_of_the_mean_size": 118.4, "mean_absolute_difference_in_changes_between_members_as_percent_of_their_mean_size": 172.7}, "ωB97M-V on a cluster against r²SCAN+rVV10": {"on_each_member's_sign": {"agree": 2, "disagree": 0}, "on_each_pair's_order": {"agree": 1, "disagree": 0}, "mean_difference": 0.055, "mean_absolute_difference_as_percent_of_the_mean_size": 5.3, "mean_absolute_difference_in_changes_between_members_as_percent_of_their_mean_size": 21.2}}}, {"quantity": "the reaction energy, in eV", "methods_and_checks": ["Plane-wave PAW DFT on slabs in VASP 6.6.1, with no zero-point terms. A learned potential proposed the structures, r²SCAN+rVV10 converged them, and any other method is a single point on those. This sort of step missed our check against measurements. Against 4 measured apparent activation energies, of silanes with silica's OH and of water with Al–CH₃, with zero-point terms added, r²SCAN+rVV10 was off by 0.27 eV on average (31% of their mean size), and too low in 2. On the same structures the error was 0.26 eV (30%) in HSE06-D3(BJ), 0.28 eV (33%) in rev-vdW-DF2, 0.48 eV (56%) in RPBE. Of 5 differences over 0.3 eV between those cases, r²SCAN+rVV10 had the right sign in 3, and was off by 0.45 eV (55%) on average. One reference was measured in supercritical CO₂, and one is our slope through two measured rates. No barrier of a metal precursor, or on a nitride, was checked. As a rough test of energies, one molecule's ligand exchanges in r²SCAN+rVV10 released this share of a whole cycle's measured heat, which includes the film's condensation: 72% for Al₂O₃. These checks, and any counts of repeated searches, are from calculations in our DFT code, another code. On our DFT code's structures for 81 cases, VASP's barriers and energies differed from that code's by a mean 0.016 eV in r²SCAN+rVV10 (1.4% of their mean size), by 0.009 eV or less in HSE06-D3(BJ) and RPBE (under 1%), and by 0.031 eV in rev-vdW-DF2 (3%). In the 38 quickest of 64 cases that were repeated whole, r²SCAN+rVV10's values differed by a median 0.013 eV (1%). But three of those searches ended with another path or site, and had values up to fourfold, or 1.5 eV, apart. RPBE has no dispersion term, so can put a state that dispersion binds, as it does a large adsorbed molecule, far too high. The methods' agreement is therefore also counted without it. A value “on a cluster” is a hybrid's on the slab, corrected to the named method on a cluster that is cut from it, and so isn't independent of that hybrid's."], "members": [{"member": "SiH(NMe₂)₃", "note": "Its own record lists a doubt. A ligand on its prepared surface had gained or lost an atom.", "r²SCAN+rVV10": -1.65, "HSE06-D3(BJ)": -1.57, "rev-vdW-DF2": -1.53, "RPBE": -0.75}, {"member": "SiMe₃(NMe₂)", "note": "Its own record lists a doubt. A ligand on its prepared surface had gained or lost an atom.", "r²SCAN+rVV10": -1.03, "HSE06-D3(BJ)": -1.13, "rev-vdW-DF2": -0.98, "RPBE": -0.84}], "agreement": {"margin": 0.03, "all methods but RPBE": {"on_each_member's_sign": {"agree": 2, "disagree": 0}, "on_each_pair's_order": {"agree": 1, "disagree": 0}}, "all methods": {"on_each_member's_sign": {"agree": 2, "disagree": 0}, "on_each_pair's_order": {"agree": 0, "disagree": 1}}, "HSE06-D3(BJ) against r²SCAN+rVV10": {"on_each_member's_sign": {"agree": 2, "disagree": 0}, "on_each_pair's_order": {"agree": 1, "disagree": 0}, "mean_difference": -0.01, "mean_absolute_difference_as_percent_of_the_mean_size": 6.7, "mean_absolute_difference_in_changes_between_members_as_percent_of_their_mean_size": 29.0}, "rev-vdW-DF2 against r²SCAN+rVV10": {"on_each_member's_sign": {"agree": 2, "disagree": 0}, "on_each_pair's_order": {"agree": 1, "disagree": 0}, "mean_difference": 0.085, "mean_absolute_difference_as_percent_of_the_mean_size": 6.3, "mean_absolute_difference_in_changes_between_members_as_percent_of_their_mean_size": 11.3}, "RPBE against r²SCAN+rVV10": {"on_each_member's_sign": {"agree": 2, "disagree": 0}, "on_each_pair's_order": {"agree": 0, "disagree": 1}, "mean_difference": 0.545, "mean_absolute_difference_as_percent_of_the_mean_size": 40.7, "mean_absolute_difference_in_changes_between_members_as_percent_of_their_mean_size": 114.5}}}]}